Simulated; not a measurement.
{"formula": "CuAsS", "space_group": "R-3m", "property": "band gap", "method": {"name": "HSE06, without phonons or spin–orbit coupling", "program": "dft", "known_error": "In our tests HSE06 closed several narrow gaps, of up to 0.3 eV, and an optical one of 0.75 eV. A zero can also be false where the real crystal has a lower symmetry."}, "notes": ["The calculation keeps the crystal's symmetry, so it could miss a gap that needs orbitals or charges to order, or atoms to pair."], "values": {"band_gap_eV": 0.0}, "structure": {"cell": {"a": 3.668, "c": 28.765}, "sites": [["Cu", "6c", 0, 0, 0.1959], ["As", "6c", 0, 0, 0.3563], ["S", "6c", 0, 0, 0.1127]], "relaxed_in": "r²SCAN+rVV10", "starting_structure": "a calculated one from the Alexandria database"}, "ground_state": {"method": "r²SCAN+rVV10", "program": "dft", "energy_above_hull_meV_per_atom": 93, "band_gap_eV": 0.0, "magnetic_order": "none"}, "notes_on_the_results": {"notes": ["The remaining notes are on the crystal's structure and ground state.", "The crystal's relaxation began in space group C2/m with 6 atoms in the primitive cell, and ended within 0.03 Å of the higher symmetry of space group R-3m.", "The crystal lies 93 meV per atom above another structure of this formula, a measured one (COD 2217766) in space group Pnma."]}, "run_times": {"this_property": ["HSE06 single point with band energies (6 atoms, 144 k-points, bands at 7 k-points): 25 s on 16 vCPUs (AMD EPYC).", "HSE06 single point (6 atoms, 144 k-points): 26 s on 16 vCPUs (AMD EPYC).", "Together these used 14 vCPU-minutes."]}}